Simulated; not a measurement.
{"formula": "KFe2PdI8", "space_group": "P-1", "property": "Mössbauer parameters", "of": {"nucleus": "57Fe"}, "method": {"name": "r²SCAN+rVV10", "program": "dft", "known_error": ""}, "notes": ["The parameters are for atoms at rest. Velocities are for the γ ray of 14.41 keV. They are calculated without the U, on the structure and in the magnetic order that r²SCAN+U+rVV10 gave. The splitting has the sign of eQVzz, for the excited level's tabulated quadrupole moment Q of +160 mb (Stone, IAEA, INDC(NDS)-0833, 2021).", "The isomer shift is against α-iron, at room temperature, from the density at the nucleus by a straight line that is fitted to the measured shifts of 37 sites. A negative field opposes the moment. The field isn't given as a value for a crystal with a gap, or with O, S, F, Cl or Br, since in high-spin iron(III) salts the functional gives only about 55% of the measured one, and in high-spin iron(II) salts the orbital and dipolar parts, which are left out, can cancel most of it.", "Spin–orbit coupling is left out, which can move the gradients at and beside I. In our tests it moved some heavy elements' by next to nothing, and Bi's in Bi₂Se₃ by over half.", "The gradients are those of the magnetic state, whose order, uneven filling of the orbitals or slight distortion can give a site a gradient or an asymmetry that the structure's symmetry forbids.", "The remaining notes are on the crystal's structure and ground state.", "r²SCAN+U+rVV10 can choose the wrong magnetic order, or give one to a crystal that really has none.", "With a U, an order of the d orbitals can distort a crystal far more than it really does."], "caution": "Some of these results are doubtful; see the notes after them.", "values": {"sites": {"Fe": {"isomer_shift_mm_per_s": 0.59, "quadrupole_splitting_mm_per_s": 1.66, "Vzz_1e21_V_per_m2": 9.82, "asymmetry": 0.29, "Vzz_axis": "at 54° to its shortest bond (to I)", "contact_hyperfine_field_T": null, "spin_moment_in_atomic_sphere_μB": 3.55}}}, "structure": {"cell": {"a": 6.93, "b": 7.02, "c": 9.703, "alpha": 82.15, "beta": 86.26, "gamma": 70.82}, "sites": [["K", "1a", 0, 0, 0], ["Fe", "2i", 0.3806, 0.3712, 0.2847], ["Pd", "1b", 0, 0, 0.5], ["I", "2i", 0.2042, 0.7256, 0.7083], ["I", "2i", 0.2408, 0.2243, 0.5254], ["I", "2i", 0.2807, 0.7696, 0.2952], ["I", "2i", 0.3167, 0.2994, 0.0402]], "relaxed_in": "r²SCAN+U+rVV10 (U = 2.5 eV on Fe)", "starting_structure": "a calculated one from the Alexandria database"}, "ground_state": {"method": "r²SCAN+U+rVV10", "program": "dft", "energy_above_hull_meV_per_atom": 85, "magnetic_order": "antiferromagnetic"}, "notes_on_the_results": {"notes": ["At Fe the calculation gives a contact hyperfine field of −9.1 T.", "By Löwdin's projections, Fe's d orbitals hold 6.35 electrons, and dxy + dx²−y² − (dxz + dyz)/2 − dz² is +0.46, with z along the axis of Vzz. These counts move charge from anions to cations, so they compare only between sites with like neighbours, and to about 0.03 electron. A positive imbalance makes Vzz more positive, but uneven p orbitals, which aren't counted, often outweigh it.", "By the DFT code in r²SCAN+rVV10 the crystal is a metal, with moments of up to 3.55 μB, so these values are of another state than the DFT code's in r²SCAN+U+rVV10.", "The remaining notes are on the crystal's structure and ground state.", "The crystal's relaxation began in space group C2/m with 12 atoms in the primitive cell, and didn't keep that symmetry.", "The electrons with a U may settle in several states, and this is the lowest that a search found in this cell.", "The crystal has moments on Pd, which has no U, and in our tests on such compounds the gap in r²SCAN+U+rVV10 was typically a third of HSE06's."]}, "run_times": {"this_property": ["r²SCAN+rVV10 single point, 3 runs (24 atoms, spin-polarised): from 7.0 min (12 k-points) to 37 min (112 k-points) on 16 vCPUs (Intel Xeon), summing to 71 min.", "r²SCAN+rVV10 single point with electric field gradients (24 atoms, 270 k-points, spin-polarised): 42 min on 32 vCPUs (Intel Xeon).", "r²SCAN+rVV10 single point with electric field gradients (24 atoms, 112 k-points, spin-polarised): 22 min on 16 vCPUs (Intel Xeon).", "Together these used 47 vCPU-hours."]}}